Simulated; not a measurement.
{"formula": "Ca2NiAs2", "space_group": "Cmc2_1", "property": "magnetic ground state among collinear orders", "method": {"name": "r²SCAN", "program": "dft", "known_error": "On metals of V to Ni other than oxides and halides in our tests, it told rightly whether a magnet has a net moment or is an antiferromagnet in 82 of 96, made strong magnets' net moments 14% too large on average, and gave moments to 13 of 22 that have no magnetic order. Its competing phases and elements may have used any of our builds. Put on one zero, their energies agreed within 0.13 meV per atom in nine of ten, but about one magnetic run in fifty ended in another state."}, "notes": ["The moments are spins alone, and a site's is that within a sphere whose radius is about 0.4 of its atom's shortest bond.", "A label such as As1 counts that element's sites, in the structure's order.", "Plain r²SCAN's moments in the antiferromagnetic metals that we tested were about right where the measured ones are large, but 1 to 2 μB too high where those are about 2 μB or less. Plain r²SCAN also gives moments, small or large, to many metals that have no magnetic order."], "caution": "Some of these results are doubtful; see the notes after them.", "values": {"magnetic_order": "antiferromagnetic", "kind_of_order_is_decided_in_this_method": true, "net_moment_μB_per_formula_unit": 0.0, "site_moments_μB": {"Ni": [0.79, -0.79], "As1": [0.07, -0.07]}, "list_of_orders": [{"order": "the ground state's order (spins opposed in none of the Ni–Ni pairs at 4.16 Å, all at 4.53 Å and none at 6.35 Å)", "energy_meV_per_magnetic_atom": -49}, {"order": "spins opposed in all of the Ni–Ni pairs at 4.16 Å, all at 4.53 Å and half at 6.35 Å", "energy_meV_per_magnetic_atom": -40}, {"order": "spins opposed in none of the Ni–Ni pairs at 4.16 Å, all at 4.53 Å and all at 6.35 Å", "energy_meV_per_magnetic_atom": -36}, {"order": "spins opposed in none of the Ni–Ni pairs at 4.16 Å, none at 4.53 Å and all at 6.35 Å (0.6 μB on Ni)", "energy_meV_per_magnetic_atom": -3.8}, {"order": "parallel spins (0.6 μB on Ni)", "energy_meV_per_magnetic_atom": 0}]}, "structure": {"cell": {"a": 4.16, "b": 15.2, "c": 7.138}, "sites": [["Ca", "4a", 0, 0.0288, 0], ["Ca", "4a", 0, 0.2115, 0.3216], ["Ni", "4a", 0, 0.4085, 0.1396], ["As", "4a", 0, 0.159, 0.711], ["As", "4a", 0, 0.437, 0.7922]], "relaxed_in": "r²SCAN", "starting_structure": "a calculated one from the Alexandria database"}, "ground_state": {"method": "r²SCAN", "program": "dft", "energy_above_hull_meV_per_atom": 90}, "notes_on_the_results": {"notes": ["By their coarse meshes of k-points, the list's energies can be several meV off.", "Another structure of this formula, one from Alexandria in space group C2/m, lies 40 meV per atom below the crystal.", "Spins are parallel out to 4.16 Å, and opposed in all of the Ni–Ni pairs at 4.53 Å and in all at 6.15 Å. The spins form (010) layers 2.8 to 4.8 Å apart, two up and two down. Only some starts reach its moments, and DFT often gives such a metal moments that the real one lacks, so this one's may not be real.", "This is the lowest state found from 17 collinear starts. The list's distances and energies, per Ni, are from rougher runs with fewer k-points, on one structure close to the final one. With the two compared states relaxed and with the full k-points, this state lies 28 meV per Ni below the state without moments. The list leaves out further states, from −2.1 up."]}}